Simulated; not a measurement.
{"formula": "TiCrB3", "space_group": "Cmcm", "property": "relaxed structure and formation energy", "method": {"name": "r²SCAN", "program": "dft", "known_error": "On magnetic metals in our tests, it missed measured formation enthalpies by 0.08 eV per atom and volumes by 2% on average. Its competing phases and elements may have used any of our builds. Put on one zero, their energies agreed within 0.13 meV per atom in nine of ten, but about one magnetic run in fifty ended in another state."}, "notes": ["A learned potential took the relaxation's first steps, and DFT finished it. No distortion of lower symmetry was looked for, except any that an order of spins or orbitals brings, so the crystal may be unstable against one.", "The hull is built from a list of measured and predicted phases of these elements, in the same method. Most of those were relaxed by a learned potential and then loosely by DFT, which in a few left the potential's cell as it was.", "In our tests the cohesive energies of 22 transition metals missed by 0.4 eV per atom on average, and a compound carries its elements' errors in proportion.", "The states at the Fermi level are averaged over about 0.1 eV.", "A label such as B1 counts that element's sites, in the structure's order.", "Our list of phases has no other structure of this formula, so none was compared.", "r²SCAN puts the magnetic metals Cr, Fe and Co too low in energy beside many of their compounds, so one that has been made can seem unstable, most of all where that element is among its competing phases. In our tests, the formation energies of CoSb, Co₂P, Zr₂Co, HfCo₂, FeGe, FeSi and Cr₃Si lay about 0.1 to 0.2 eV per atom above measured ones, but those of Pt's alloys with Cr or Fe (CrPt₃, FePt, FePt₃ and Fe₃Pt) lay about as far below.", "r²SCAN can give a metal moments that are too large, or that the real one lacks, and can choose the wrong order."], "caution": "Some of these results are doubtful; see the notes after them.", "values": {"formation_energy_eV_per_atom": -0.79, "energy_above_hull_meV_per_atom": 48, "cohesive_energy_eV_per_atom": 6.14, "band_gap_eV": 0.0, "states_at_fermi_level_per_eV_per_atom": 0.46, "unenhanced_sommerfeld_coefficient_mJ_per_K2_per_mol_of_atoms": 1.08, "density_g_per_cm3": 5.14, "volume_Å3_per_atom": 8.54, "magnetic_order": "antiferromagnetic", "kind_of_order_is_decided_in_this_method": true, "net_moment_μB_per_formula_unit": 0.0, "dimensions_of_bonding": 3, "is_polar": false, "nearest_neighbours_Å": {"B–B": 1.73, "Cr–B": 2.2, "Ti–B": 2.34}, "neighbours": {"Ti": "12 B (8 at 2.34, 2 at 2.36 and 2 at 2.40 Å), 2 Cr at 2.84 Å and 6 Ti (2 at 2.99, 2 at 3.03 and 2 at 3.14 Å)", "Cr": "7 B (2 at 2.20, 1 at 2.23 and 4 at 2.25 Å), 6 Cr (4 at 2.71 and 2 at 2.99 Å) and 2 Ti at 2.84 Å", "B1": "3 B at 1.76 Å, 2 Cr at 2.20 Å and 4 Ti at 2.34 Å", "B2": "3 B (2 at 1.73 and 1 at 1.76 Å) and 6 Ti (4 at 2.34 and 2 at 2.36 Å)", "B3": "2 B at 1.76 Å (116° apart), 5 Cr (1 at 2.23 and 4 at 2.25 Å) and 2 Ti at 2.40 Å"}, "lowest_mixture_of_other_formulas": [{"formula": "TiB2", "space_group": "P6/mmm", "share_of_atoms": 0.6, "formation_energy_eV_per_atom": -1.115, "structure_is_from": "the Materials Project"}, {"formula": "CrB", "space_group": "I4_1/amd", "share_of_atoms": 0.4, "formation_energy_eV_per_atom": -0.424, "structure_is_from": "the Materials Project"}], "energy_above_that_mixture_meV_per_atom": 48}, "structure": {"cell": {"a": 3.141, "b": 18.205, "c": 2.987}, "sites": [["Ti", "4c", 0, 0.0724, 0.25], ["Cr", "4c", 0, 0.7946, 0.25], ["B", "4c", 0, 0.3791, 0.25], ["B", "4c", 0, 0.4758, 0.25], ["B", "4c", 0, 0.6723, 0.25]], "relaxed_in": "r²SCAN", "before_relaxation": {"source": "a calculated one from the Alexandria database", "space_group": "Cmcm", "cell": {"a": 3.103, "b": 18.274, "c": 2.993}, "sites": [["Ti", "4c", 0, 0.0729, 0.25], ["Cr", "4c", 0, 0.7941, 0.25], ["B", "4c", 0, 0.379, 0.25], ["B", "4c", 0, 0.4759, 0.25], ["B", "4c", 0, 0.672, 0.25]]}}, "notes_on_the_results": {"notes": ["The formation energy is relative to ω-Ti (lower in r²SCAN than its usual form), antiferromagnetic bcc Cr and α-rhombohedral B.", "In its magnetic order, a distortion strains the crystal by up to 0.3%, which is averaged out in the structure that is given."]}, "run_times": {"relaxation_and_ground_state": ["The learned potential PET-OMat, first guess at the structure, which DFT may not use (10 atoms): 8 s on 4 vCPUs (AMD EPYC).", "r²SCAN single point, 15 runs (10 atoms): from 8 s (120 k-points, spin-polarised) to 21 s (480 k-points, spin-polarised, light settings) on 4 vCPUs (AMD EPYC), summing to 3.4 min.", "r²SCAN single point, 19 runs (spin-polarised): from 10 s (20 atoms, 168 k-points, light settings) to 48 s (20 atoms, 800 k-points) on 16 vCPUs (AMD EPYC), summing to 5.4 min.", "r²SCAN relaxation, 11 runs (spin-polarised): from 17 s (10 atoms, 528 k-points, 6 steps) to 44 s (20 atoms, 240 k-points, 9 steps) on 16 vCPUs, summing to 4.8 min.", "r²SCAN single point with band energies (20 atoms, 800 k-points, bands at 658 k-points, spin-polarised): 1.7 min on 16 vCPUs (AMD EPYC).", "Together these used 3.4 vCPU-hours."]}}